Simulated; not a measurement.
{"formula": "Ca4O3F2", "space_group": "C2/m", "property": "large polarons", "method": {"name": "r²SCAN, by Fröhlich's model and Feynman's solution of it, from the band masses, the Born charges and the vibrations at Γ", "program": "dft", "known_error": "In our tests on six simple semiconductors and halides, the electrons' coupling lay within 20% of the value that follows from measurements in five (listed by Devreese, arXiv:cond-mat/0004497) and was half of it in CuCl (whose measured phonon we took from memory), and holes, edges of d or f bands and compounds of Pb, Bi or Po weren't tested."}, "notes": ["Masses are in electron masses, at the polar phonons' energy from each band edge, and α is the Fröhlich coupling. The model leaves out short-range forces, which can trap a carrier whatever its α.", "The remaining notes are on the crystal's structure and ground state.", "The gap in r²SCAN is typically 20 to 30% too narrow, by our tests."], "structure": {"cell": {"a": 11.384, "b": 3.371, "c": 8.601, "beta": 123.66}, "sites": [["Ca", "4i", 0.23, 0, 0.2945], ["Ca", "4i", 0.4077, 0, 0.108], ["O", "2a", 0, 0, 0], ["O", "4i", 0.1988, 0, 0.8134], ["F", "4i", 0.3668, 0, 0.6199]], "relaxed_in": "r²SCAN", "starting_structure": "a calculated one from the Alexandria database"}, "values": {"electron_frohlich_coupling": 2.68, "electron_polaron_binding_meV": 180, "electron_polaron_mass_m_e": 1.0, "hole_frohlich_coupling": 6.9, "hole_polaron_binding_meV": null, "hole_polaron_mass_m_e": null, "mean_longitudinal_polar_phonon_meV": 65}, "ground_state": {"method": "r²SCAN", "program": "dft", "energy_above_hull_meV_per_atom": 75, "magnetic_order": "none"}, "notes_on_the_results": {"notes": ["ε∞ is 2.81 and ε₀ is 9.02, and 1/ε∞ − 1/ε₀, as a mean over directions, is 0.244. The longitudinal polar modes that screen most lie between 56 and 70 meV.", "Electrons, at Γ: the conductivity mass is 0.58, and α uses ⟨√m⟩² = 0.57. Summed over the polar modes, α is 2.68, and with a mean phonon of 65 meV the length √(ħ/2mω) is 10.2 Å. The polaron is bound by 180 meV, and its mass is 1.0.", "Holes, at Γ: the conductivity mass is 2.7, and α uses ⟨√m⟩² = 3.8. Summed over the polar modes, α is 6.90, and with a mean phonon of 64 meV the length √(ħ/2mω) is 4.0 Å. The polaron is bound by 511 meV, and its mass is 95. With the band's anisotropy, the coupling adds to the polaron's mass, to first order, as α = 10.15 would in a round band. By direction and band, the masses run from about 0.74 to 72 or more, so one mass stands for them only roughly. The polaron's binding and mass count as no value, since so strongly coupled a carrier may well trap itself and hop, which a large polaron's model doesn't describe. Many carriers would lie further from the edge than the band was followed, so the conductivity mass and the polaron's mass are rough.", "Each band within 0.12 eV of an edge is calculated out to 0.4 Å⁻¹ from it, and interpolated smoothly between the calculated directions. The conductivity mass is from the carriers' mean squared speed in those bands, by Boltzmann's weights. Their kT is set to two fifths of the phonons' energy, so that a parabolic band's current would be carried at that energy.", "For the coupling and the range of masses, a band is taken as a parabola in each direction, which understates α and the polaron's mass where it flattens further out. Where it doesn't reach the phonons' energy, the parabola is fitted where it comes nearest to that, and is rough. In the coupling, a split-off band counts by its Boltzmann factor at 300 K, or is left out if it's over 0.04 eV away and flat in some direction. A polaron's mass is the conductivity mass times the factor that Feynman's whole solution gives for the ellipsoid that best fits its band."]}, "run_times": {"this_property": ["r²SCAN DFPT Γ-point phonons, permittivity and Born charges with their ground state (9 atoms, 81 k-points, further k-points of its own for the field's response): 15 s on 16 vCPUs (Intel Xeon).", "r²SCAN single point with band energies (9 atoms, 81 k-points, bands at 105 k-points): 16 s on 4 vCPUs (Intel Xeon).", "Together these used 5.1 vCPU-minutes."]}}